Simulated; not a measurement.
{"formula": "Pd5AuIn4", "space_group": "P4/mmm", "property": "electric field gradients and quadrupole couplings", "method": {"name": "r²SCAN", "program": "dft", "known_error": "In our tests on 74 crystals, 83 quadrupole couplings of various elements lay typically 10% from the measured ones, and within 25% four times in five, though small ones can be far off."}, "notes": ["Spin–orbit coupling is left out, which can move the gradients at and beside Au and In. In our tests it moved some heavy elements' by next to nothing, and Bi's in Bi₂Se₃ by over half."], "caution": "Some of these results are doubtful; see the notes after them.", "structure": {"cell": {"a": 3.293, "c": 15.824}, "sites": [["Pd", "1a", 0, 0, 0], ["Pd", "2g", 0, 0, 0.204], ["Pd", "2g", 0, 0, 0.3994], ["Au", "1d", 0.5, 0.5, 0.5], ["In", "2h", 0.5, 0.5, 0.1019], ["In", "2h", 0.5, 0.5, 0.3069]], "relaxed_in": "r²SCAN", "starting_structure": "a calculated one from the Alexandria database"}, "values": {"sites": null}, "ground_state": {"method": "r²SCAN", "program": "dft", "energy_above_hull_meV_per_atom": 27, "magnetic_order": "none"}, "notes_on_the_results": {"notes": ["The gradients are for atoms at rest. Vzz is the tensor's principal value of largest size, in 10²¹ V/m², and η its asymmetry. C_Q is the size of eQVzz/h, for ¹⁹⁷Au, which has spin 3/2 and Q = +547 mb (Stone, IAEA, INDC(NDS)-0833, 2021). A site's number counts its element's sites in the structure's order. None is given as a value, since a gradient at Au didn't settle.", "The gradient at Au didn't settle, since its Vzz of about −0.11 changes by 0.69 on a coarser mesh of k-points.", "Vzz at other sites: Pd1 −0.73, Pd2 −1.62, Pd3 −0.44, In1 −0.52, In2 +1.26. Vzz at Pd3 is unsure, since it changes much with the k-points.", "At another element's site that isn't called unsure, a coarser mesh of k-points may change the gradient by up to a quarter, or by 0.04 × 10²¹ V/m² where it is small."]}, "run_times": {"this_property": ["r²SCAN single point with electric field gradients, 2 runs (10 atoms, 800 eV cutoff): 23 s (1,176 k-points) and 89 s (2,352 k-points) on 16 vCPUs."]}}